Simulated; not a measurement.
{"material": "amorphous Nb₂₉Ta₂₆Ti₁₄Te₃₁ oxide", "family": "optical oxide films and glasses", "design": {"base": "Nb", "second": "Ti", "second_percent": 14, "third": "Ta", "third_percent": 26, "fourth": "Te", "fourth_percent": 31}, "nominal_atomic_percent": {"Nb": 8.85, "O": 69.47, "Ta": 7.94, "Te": 9.47, "Ti": 4.27}, "method": "One cell of this glass, which learned potentials quenched from the melt and DFT then relaxed. One cell's values scatter about the glass's. Springs kept the hot anions from pairing. So fast a quench leaves more disorder than a real glass has, and the composition may really crystallise or unmix. VASP then calculated the cells in r²SCAN+rVV10 at one k-point, without spin. A cell counts as relaxed if no force is over 0.15 eV/Å. A learned potential proposes how the ions follow a strain or a field, and directions in which it slides are pinned. That can leave one cell's modulus a fifth too high. The moduli are Voigt's averages, an upper bound. Neighbours are counted within 1.32 times the cation's usual distance to its three nearest anions, and their means are over the cations. The mean bond length averages each kind of bond's median. The formation energy is from the elements' crystals and molecules, whose runs had their own cutoff and k-meshes, with no correction. The electrons' responses are plain r²SCAN's. The spectrum is of independent electrons on a finer mesh, with the empty bands raised by HSE06's shift. Tauc's line is fitted where α is 30,000 to 200,000 per cm, and no gap is given where it ends well below the cells' lowest transitions. The index is at 633 nm, from ε∞ in a finite field, with that spectrum's dispersion.", "check_against_measurements": {"summary": "Against measurements on dense films and bulk glasses of oxides and oxynitrides, this method's mean error, and its root-mean-square error in a change, were: density 1% low and 5% (45 cases); Young's modulus 18% low and 21% (29 cases); index 1% high and 3% (34 cases); dielectric constant κ 3% low and 37% (76 cases); Tauc gap 13% low and 23% (31 cases, and 1 with no value). Over amorphous materials of all sorts, they were 1% high and 2% for 50 bond lengths, and 1% high and 13% for 53 coordination numbers. No formation energy or thermal conductivity was compared.", "properties": {"density": {"bar": "met", "least_change_taken_as_resolved": "12%"}, "Young's modulus": {"bar": "missed, with an error in a change of 21% (23% among films), against a bar of 11% and 64% for predicting no change", "least_change_taken_as_resolved": "26%"}, "refractive index": {"bar": "missed, with an error in a change of 4.1% among films, against a bar of 3.5% and 19% for predicting no change", "least_change_taken_as_resolved": "7%"}, "dielectric constant κ": {"bar": "missed, with an error in a change of 37% (45% among films), against a bar of 15% and 90% for predicting no change", "least_change_taken_as_resolved": "57%"}, "Tauc gap": {"bar": "missed, with an error in a change of 23%, against a bar of 9% and 39% for predicting no change", "least_change_taken_as_resolved": "26%"}, "mean bond length": {"bar": "missed, with an error in a change of 2.7% among films, against a bar of 2% and 22% for predicting no change", "least_change_taken_as_resolved": "4%"}, "mean coordination number": {"bar": "missed, with an error in a change of 13% (15% among films), against a bar of 10% and 69% for predicting no change", "least_change_taken_as_resolved": "17%"}}}, "atoms_in_the_cell": {"Nb": 9, "O": 71, "Ta": 9, "Te": 9, "Ti": 4}, "density_g_per_cm3": 5.305, "youngs_modulus_gpa": 56.04, "mean_coordination": 5.065, "mean_bond_length_angstrom": 1.946, "formation_energy_ev_per_atom": -2.455, "bulk_modulus_gpa": 44.519, "shear_modulus_gpa": 21.718, "failures": [], "structure_from_the_learned_potential": {"cubic_cell_side_angstrom": 11.525, "positions_angstrom": {"Nb": [[2.555, 2.901, 2.542], [10.373, 0.44, 10.165], [6.706, 8.735, 7.011], [5.277, 0.643, 0.918], [4.654, 2.449, 9.7], [8.986, 6.054, 4.746], [2.67, 10.747, 9.511], [10.253, 5.609, 10.67], [7.03, 6.808, 0.346]], "O": [[9.162, 5.283, 9.11], [0.077, 11.48, 6.564], [7.945, 10.105, 6.931], [8.654, 0.924, 10.218], [2.014, 1.888, 0.959], [10.945, 7.33, 10.237], [0.935, 3.682, 3.226], [6.007, 3.363, 3.264], [8.189, 1.665, 3.587], [8.633, 5.82, 0.11], [0.742, 5.234, 9.806], [6.598, 6.417, 9.918], [3.32, 3.102, 4.368], [4.04, 7.845, 4.254], [10.939, 5.816, 4.761], [7.206, 3.116, 6.04], [9.496, 3.983, 4.217], [8.197, 8.509, 11.232], [7.464, 7.805, 2.005], [5.343, 7.732, 11.507], [1.637, 4.229, 0.857], [6.015, 9.279, 8.878], [10.988, 6.04, 1.116], [8.743, 5.717, 6.48], [3.489, 3.672, 10.054], [1.023, 10.623, 1.563], [6.193, 5.368, 1.281], [9.386, 1.065, 7.021], [10.327, 9.264, 6.046], [6.218, 10.962, 11.098], [10.951, 3.659, 6.73], [3.51, 0.958, 9.344], [4.887, 9.247, 6.336], [6.275, 0.579, 8.515], [10.092, 10.489, 0.041], [4.529, 1.773, 6.342], [11.25, 1.415, 0.02], [5.916, 10.155, 4.086], [6.811, 0.596, 5.621], [4.126, 1.471, 2.187], [0.258, 6.832, 7.469], [7.467, 5.274, 3.856], [6.626, 0.197, 2.156], [10.243, 8.915, 2.065], [7.955, 7.597, 7.983], [4.725, 5.185, 5.514], [3.666, 11.281, 0.348], [5.725, 3.104, 8.31], [2.202, 10.406, 7.917], [5.604, 2.133, 11.366], [3.522, 10.29, 2.802], [0.916, 10.625, 10.415], [3.768, 4.355, 2.106], [1.753, 1.903, 6.392], [10.162, 10.537, 8.791], [3.596, 9.145, 9.905], [6.574, 7.448, 5.6], [3.4, 6.488, 9.549], [9.164, 7.777, 4.211], [2.693, 10.741, 5.247], [1.92, 1.096, 3.393], [1.886, 7.083, 0.079], [5.275, 7.117, 7.779], [11.382, 1.626, 8.929], [1.488, 4.788, 5.567], [0.602, 8.031, 4.506], [11.255, 1.913, 4.92], [0.108, 10.736, 4.06], [10.722, 3.809, 11.112], [8.859, 10.415, 3.985], [2.757, 7.084, 6.426]], "Ta": [[7.338, 11.441, 3.966], [4.623, 6.941, 5.93], [11.38, 3.806, 4.821], [4.811, 7.67, 9.685], [11.105, 1.796, 7.036], [10.607, 9.179, 4.215], [1.004, 6.659, 5.855], [7.66, 3.287, 4.282], [4.141, 9.709, 4.532]], "Te": [[5.318, 5.116, 2.958], [8.432, 9.358, 1.374], [0.159, 9.486, 0.364], [0.907, 2.879, 11.021], [1.262, 6.003, 1.505], [7.208, 10.789, 9.528], [7.562, 5.754, 8.214], [1.357, 6.978, 9.554], [3.181, 3.191, 6.223]], "Ti": [[1.245, 0.29, 4.99], [2.583, 0.015, 1.9], [9.826, 10.696, 7.07], [6.202, 1.747, 6.978]]}}, "structure_relaxed_by_dft": {"cubic_cell_side_angstrom": 11.564, "positions_angstrom": {"Nb": [[2.558, 2.92, 2.563], [10.418, 0.419, 10.198], [6.724, 8.76, 7.022], [5.275, 0.633, 0.924], [4.662, 2.436, 9.725], [8.989, 6.073, 4.766], [2.664, 10.793, 9.569], [10.316, 5.65, 10.732], [7.061, 6.85, 0.333]], "O": [[9.215, 5.352, 9.153], [0.073, 11.509, 6.571], [7.98, 10.118, 6.949], [8.704, 0.91, 10.242], [1.969, 1.903, 0.995], [10.973, 7.379, 10.266], [0.941, 3.707, 3.243], [6.012, 3.394, 3.275], [8.22, 1.676, 3.609], [8.669, 5.865, 0.109], [0.757, 5.318, 9.84], [6.642, 6.475, 9.941], [3.311, 3.096, 4.396], [4.089, 7.892, 4.263], [10.953, 5.829, 4.834], [7.226, 3.119, 6.064], [9.513, 4.008, 4.243], [8.225, 8.549, 11.29], [7.506, 7.845, 2.014], [5.351, 7.752, 11.537], [1.651, 4.247, 0.865], [6.054, 9.301, 8.897], [11.07, 6.074, 1.106], [8.733, 5.715, 6.504], [3.525, 3.683, 10.102], [1.028, 10.61, 1.589], [6.221, 5.397, 1.286], [9.41, 1.043, 7.043], [10.376, 9.294, 6.064], [6.215, 10.986, 11.127], [10.968, 3.647, 6.745], [3.485, 0.975, 9.373], [4.9, 9.3, 6.365], [6.279, 0.565, 8.546], [10.14, 10.523, 0.065], [4.54, 1.75, 6.317], [11.288, 1.449, 11.558], [5.945, 10.21, 4.116], [6.848, 0.592, 5.645], [4.12, 1.491, 2.174], [0.322, 6.881, 7.555], [7.484, 5.291, 3.852], [6.626, 0.206, 2.175], [10.265, 8.943, 2.08], [7.97, 7.603, 7.986], [4.756, 5.199, 5.525], [3.638, 11.325, 0.346], [5.708, 3.087, 8.3], [2.164, 10.476, 7.975], [5.61, 2.104, 11.393], [3.563, 10.352, 2.82], [0.906, 10.64, 10.484], [3.789, 4.373, 2.135], [1.776, 1.878, 6.432], [10.201, 10.55, 8.818], [3.64, 9.204, 9.895], [6.59, 7.482, 5.604], [3.392, 6.548, 9.536], [9.205, 7.795, 4.244], [2.705, 10.781, 5.271], [1.934, 1.096, 3.404], [1.905, 7.109, 0.068], [5.288, 7.153, 7.784], [11.429, 1.576, 8.937], [1.462, 4.786, 5.604], [0.591, 8.032, 4.526], [11.325, 1.913, 4.937], [0.133, 10.747, 4.075], [10.816, 3.85, 11.139], [8.903, 10.442, 4.001], [2.759, 7.094, 6.394]], "Ta": [[7.379, 11.488, 3.974], [4.64, 6.953, 5.936], [11.402, 3.819, 4.838], [4.824, 7.704, 9.704], [11.132, 1.78, 7.054], [10.644, 9.202, 4.22], [0.994, 6.668, 5.891], [7.669, 3.301, 4.294], [4.172, 9.755, 4.565]], "Te": [[5.348, 5.15, 2.953], [8.459, 9.397, 1.393], [0.152, 9.508, 0.376], [0.931, 2.876, 11.067], [1.31, 6.034, 1.486], [7.205, 10.817, 9.563], [7.613, 5.767, 8.261], [1.332, 7.063, 9.554], [3.192, 3.148, 6.246]], "Ti": [[1.252, 0.287, 5.008], [2.577, 11.562, 1.919], [9.858, 10.714, 7.096], [6.216, 1.745, 6.989]]}}, "run_times": ["melt and quench on the learned potential PET-MAD-S 1.6 (with VASP's single points, to correct its pressure), 6 runs (98 to 102 atoms): 6,983 to 10,929 s each on 4 vCPUs (AMD EPYC, Intel Xeon).", "r²SCAN+rVV10 relaxation in VASP, 6 runs (98 to 102 atoms): 693 to 5,719 s each on 16 vCPUs (AMD EPYC, Intel Xeon).", "r²SCAN response to a field in VASP, 4 runs (98 to 102 atoms): 1,352 to 3,271 s each on 16 vCPUs (AMD EPYC, Intel Xeon).", "r²SCAN+rVV10 force constants in VASP, 4 runs (98 to 102 atoms): 639 to 999 s each on 16 vCPUs (AMD EPYC, Intel Xeon).", "r²SCAN+rVV10 elastic constants in VASP, 6 runs (98 to 102 atoms): 1,157 to 1,845 s each on 16 vCPUs (AMD EPYC).", "HSE06 levels in VASP, 4 runs (98 to 102 atoms): 245 to 295 s each on 16 vCPUs (AMD EPYC, Intel Xeon).", "r²SCAN optical spectrum in VASP, 4 runs (98 to 102 atoms): 737 to 1,190 s each on 16 vCPUs (AMD EPYC, Intel Xeon).", "r²SCAN response to a field in VASP (again, by damped steps, as the Born charges had missed their sum rule), 3 runs (98 to 102 atoms): 2,145 to 5,924 s each on 16 vCPUs (AMD EPYC, Intel Xeon)."]}